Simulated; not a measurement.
{"fragment": "Mo(NH2)F3", "formula": "MoH2NF3", "face": "β-Mo₂N(001)", "about": "Part of a network of reactions for the thermal atomic layer deposition of Mo2N on itself. The slab was cut from the crystal at rev-vdW-DF2's lattice (a = 4.244, c = 7.987 Å), and is 10.3 Å thick, with its lowest 67% of atoms held and Mo and N outermost. In rev-vdW-DF2 it had the lowest surface energy of 12 endings with the film's own formula, of 8 low-index faces that aren't polar, each in its smallest cell. In rev-vdW-DF2's tests of this slab with Cl, CO and an adatom, a finer k-mesh than the energies' moved an energy of adsorption by up to 0.03 eV (1.3%), a wider cell (where the site was the same) by 0.01 eV (0.4%), and more held layers by 0.01 eV (0.6%), where the percentages are of those energies' mean size. In rev-vdW-DF2 3.5% of the bulk crystal's phonon modes are imaginary, down to 125i cm⁻¹, so it may distort, though this slab didn't. By that functional's static energies this ending would take up more N wherever the film is stable, so a lone fragment here binds to a face that would probably be partly covered. Vibrations are taken on a rigid slab, so by the reduced mass the stretch of a bond to one of its N, other than H's, can be a quarter or more too low. The film is taken to be this form of the crystal, though it may grow in another, or be amorphous.", "method": "Plane-wave PAW DFT. rev-vdW-DF2 made the structures and vibrations, from starts that learned potentials proposed, and r²SCAN+rVV10, optB88-vdW and RPBE are single points on those structures. optB88-vdW is close kin to rev-vdW-DF2, so their agreement shows little, and RPBE has no dispersion, so it binds large fragments too weakly. A star marks what is adsorbed. Each fragment is alone in its cell on a clean face, where a film that grows is crowded and rough. Energies are electronic, with no zero-point energy unless they say so. The slab is Mo72N36, with its lowest 72 atoms held, in a cell of 1.08 nm² by 27.5 Å, with a dipole correction. Its k-mesh is 2×2 shifted for structures and 3×3 shifted for energies, which are extrapolated from a Gaussian smearing of 0.2 eV. Each energy had a search for lower electronic states. rev-vdW-DF2's also tested for a magnet, and the other methods have spin only where it found one. Free molecules and solids were relaxed in rev-vdW-DF2 too, in cells and meshes of their own, and each method has one cutoff for them and the slab. Atoms count as bonded within 1.22 times the sum of their covalent radii plus 0.1 Å, and hollows of different stacking aren't told apart. Wavenumbers are with the slab held still, so by the reduced mass the stretch of a bond to one of its atoms is too low, by up to about half where that atom is much the lighter.", "search": "The learned potential PET-MAD relaxed 112 starts, which were made by docking it at random sites. It then tried 96 changes to the lowest. Another learned potential relaxed 144 more starts. DFT relaxed 4 of the proposed structures.", "known_errors": ["Against 9 binding energies of H, O and small molecules on Ru, Rh and Ir, derived from measurements, the mean absolute error was 0.33 eV (29% of the mean size) in rev-vdW-DF2, 0.49 (43%) in r²SCAN+rVV10, 0.33 (29%) in optB88-vdW and 0.29 (25%) in RPBE. In rev-vdW-DF2, all of them were too strong. RPBE's error is mostly that of NH₃ and two alkanes, which it binds too weakly or not at all. In rev-vdW-DF2, 7 differences between them of over 0.2 eV (0.61 on average) were 25% off, and 100% had the right sign. So rev-vdW-DF2 missed our pass mark (0.2 eV and 25%, with differences under 50% off and 85% right in sign). Trends between faces are barely tested. No measured case had a halogen, a precursor or a large ligand, or was on Mo or a compound.", "In all 26 whole reactions that were checked against tabulated enthalpies (of metal halides, carbonyls and RuO₄), all four methods put the way from the gaseous precursor to the film too far uphill, by a mean 1.6 to 1.9 eV a molecule (47% to 57% of the mean size). Their spread doesn't show this error, and how it's shared among the steps is unknown.", "A random 75 early fragments were searched again, about three times as hard and from another seed. In rev-vdW-DF2 that found a state over 0.1 eV lower (3% of a mean formation energy) in 6 of them, by at most 0.8 eV. The larger ones among them had had about 50 to 65 starts on PET-MAD, where later ones have 112."], "first_starts_that_became_something_else_on_PET-MAD": {"Mo(NH2)F2* + F*": 10, "MoF3* + NH2*": 1}, "formation_energy_eV": {"reaction": "Mo(solid) + 3 HF(g) + NH3(g) → Mo(NH2)F3* + 2 H2(g)", "rev-vdW-DF2": -5.0, "r²SCAN+rVV10": -5.83, "optB88-vdW": -5.37, "RPBE": -3.49, "range": "2.34 eV, 48% of their mean size (0.83 eV without RPBE)", "signs": "agree"}, "in_rev-vdW-DF2": {"bonded": "Mo to 4 Mo; F to 1 Mo (×3); N to 1 Mo", "bonds_to_the_slab_Å": {"Mo1–Mo(s)": [2.75, 2.75, 2.82, 2.85], "F2–Mo(s)": [2.13], "F3–Mo(s)": [2.12], "F4–Mo(s)": [2.12], "N5–Mo(s)": [2.16]}, "own_bonds_Å": {"Mo1–F2": 2.04, "Mo1–F3": 2.04, "Mo1–F4": 2.04, "Mo1–N5": 2.06, "N5–H6": 1.03, "N5–H7": 1.03}, "bader_charge_e": -1.2, "bader_charges_e": {"Mo1": 1.3, "F2": -0.69, "F3": -0.69, "F4": -0.69, "N5": -1.16, "H6": 0.36, "H7": 0.36}, "work_function_eV": {"clean": 4.15, "with_it": 3.99}, "d_band_centre_of_the_bonded_atoms_when_clean_eV": -0.3, "moment_of_the_cell_μB": 0.94, "largest_move_of_a_slab_atom_Å": 0.1, "wavenumbers_cm-1": "103 105 142 189 203 206 209 294 308 317 383 458 470 485 548 648 737 741 1492 3318 3397", "poses_and_their_eV_above_it_on_the_structures_mesh": [["Mo to 4 Mo; F to 1 Mo (×3); N to 1 Mo", 0.0], ["Mo to 4 Mo; F to 1 Mo (×3); N to 1 Mo", 0.08]], "structure_Å": "Mo1 0.00 0.00 1.64; F2 1.44 1.43 1.85; F3 1.42 -1.43 1.91; F4 -1.42 1.43 1.91; N5 -1.45 -1.44 1.91; H6 -2.34 -1.15 2.33; H7 -1.16 -2.33 2.33; Mo(s) 1.50 1.49 -0.28; Mo(s) -1.49 -1.48 -0.24; Mo(s) 1.43 -1.46 -0.21; Mo(s) -1.44 1.44 -0.21"}, "doubts": ["Some of these results are doubtful; see the notes after them."], "notes_on_the_results": {"doubts": ["It has a moment in r²SCAN+rVV10 that differs from rev-vdW-DF2's by over 2 μB, so that energy may include the slab's own magnetism."]}, "run_times": ["a search for a fragment's poses with the learned potential PET-MAD (115 atoms): 1,162 s on 16 vCPUs (Intel Xeon).", "relaxations with a learned potential, and not DFT (115 atoms): 37 s on one shared H100.", "rev-vdW-DF2 relaxation of a slab, 5 runs (108 to 115 atoms): 56 to 740 s each on 16 vCPUs (AMD EPYC, Intel Xeon).", "rev-vdW-DF2 single point on a slab, with a search for lower electronic states, 2 runs (108 atoms): 31 to 1,487 s each on 16 vCPUs (AMD EPYC, Intel Xeon).", "r²SCAN+rVV10 single point on a slab, with a search for lower electronic states (108 atoms): 227 s on 16 vCPUs (AMD EPYC).", "optB88-vdW single point on a slab, with a search for lower electronic states (108 atoms): 95 s on 16 vCPUs (Intel Xeon).", "RPBE single point on a slab, with a search for lower electronic states (108 atoms): 122 s on 16 vCPUs (Intel Xeon).", "rev-vdW-DF2 single point on a slab, with a search for lower electronic states (115 atoms): 293 s on 32 vCPUs (AMD EPYC).", "rev-vdW-DF2 force constants of an adsorbate by finite differences in the DFT code, 2 runs (115 atoms): 722 to 1,210 s each on 16 vCPUs (AMD EPYC, Intel Xeon).", "r²SCAN+rVV10 single point on a slab, with a search for lower electronic states (115 atoms): 1,187 s on 32 vCPUs (Intel Xeon).", "optB88-vdW single point on a slab, with a search for lower electronic states (115 atoms): 831 s on 32 vCPUs (Intel Xeon).", "RPBE single point on a slab, with a search for lower electronic states (115 atoms): 309 s on 32 vCPUs (Intel Xeon)."]}